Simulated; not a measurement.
{"formula": "Tl3BSe3", "space_group": "P2_1/m", "property": "self-trapping of a carrier as a small polaron", "of": {"carrier": "hole"}, "method": {"name": "r²SCAN+rVV10 supercell at one k-point, searched from several distortions in PBEsol, with the carrier's self-interaction avoided by taking its energy from an orbital of the distorted, neutral cell and its forces from a run with a twentieth of it, and corrected for the cell's size", "program": "VASP 6.6.1, with our DFT code for the permittivities, and pydefect 0.10.1 for the correction", "known_error": "In 34 cases in oxides and halides, of which only three were free holes, it agreed with measurement on whether a carrier traps itself."}, "notes": ["A starting distortion around a single atom was calculated for Se and Tl, and for no other element.", "Only a few of the crystal's bonds and sites were distorted, so a trap elsewhere isn't ruled out.", "The values leave out spin–orbit coupling.", "The remaining notes are on the crystal's structure and ground state.", "Without spin–orbit coupling, a narrow gap in r²SCAN+rVV10 of a compound of Sb, Te, Hg or Tl can be too wide as well as too narrow.", "With spin–orbit coupling a gap in r²SCAN+rVV10 is usually too narrow, so it needn't be nearer the real one than the gap without."], "values": {"trapping_energy_eV": 0.0}, "structure": {"cell": {"a": 5.546, "b": 10.098, "c": 6.832, "beta": 97.01}, "sites": [["Tl", "2e", 0.1921, 0.25, 0.0201], ["Tl", "4f", 0.2679, 0.5571, 0.6672], ["B", "2e", 0.6071, 0.25, 0.7389], ["Se", "2e", 0.3106, 0.25, 0.5519], ["Se", "4f", 0.2456, 0.5822, 0.1669]], "relaxed_in": "r²SCAN+rVV10", "starting_structure": "a measured one from the Crystallography Open Database"}, "ground_state": {"method": "r²SCAN+rVV10", "program": "our DFT code", "energy_above_hull_meV_per_atom": 0, "magnetic_order": "none"}, "notes_on_the_results": {"notes": ["The supercell has 56 atoms, and its images lie 12.2 Å apart. In that cell, at one mean-value k-point, away from Γ, VASP relaxed six starting distortions with PBEsol, and then with r²SCAN+rVV10 the lowest that stayed localised and the likeliest that didn't. In r²SCAN+rVV10, at that k-point, the undistorted cell's highest filled orbital is 71% on Se and 29% on Tl, counting only what lies within spheres about the atoms.", "No self-trapped hole was found. Held on a pair of Se that were 3.39 Å apart, it costs 0.35 eV more than a free hole at the valence-band top, and is on the verge of spreading out. So the trapping energy is given as 0. A large polaron, wider than the cell, isn't ruled out."]}, "run_times": {"this_property": ["Our DFT code, r²SCAN single point (14 atoms, 24 k-points): 13 s on 4 vCPUs (AMD EPYC).", "Our DFT code, r²SCAN single point (14 atoms, 108 k-points): 11 s on 16 vCPUs (AMD EPYC).", "Our DFT code, r²SCAN single point with band energies, 3 runs (14 atoms, 24 k-points): from 10 s (bands at 57 k-points) to 13 s (bands at 78 k-points) on 16 vCPUs (AMD EPYC), summing to 33 s.", "Our DFT code, r²SCAN DFPT Γ-point phonons, permittivity and Born charges with their ground state (14 atoms, 60 k-points, further k-points of its own for the field's response): 2.7 min on 16 vCPUs (AMD EPYC).", "pydefect, finite-size charge corrections, 2 runs: 2 to 3 s each on 4 vCPUs (AMD EPYC)."]}}